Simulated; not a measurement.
{"formula": "SrAgScSe3", "space_group": "C2/m", "property": "orbital make-up of the electronic states", "method": {"name": "r²SCAN, with Löwdin's projections of the states", "program": "our DFT code", "known_error": "In our tests on 61 crystals, our DFT code and VASP agreed within 0.05 eV on a centre and 1 point on a share nine times in ten, but another choice of orbitals often changes a share by 10 to 60% of itself, and typically moves a centre by 0.1 eV, or by 0.3 for an early metal's d and 0.7 for a metal's p."}, "notes": ["Our DFT code projects the states on free atoms' orbitals, made orthogonal by Löwdin's method, and our own script averages over energy, so counts and shares are approximate.", "A shell's centre is the mean energy of the middle 80% of its filled states, over all its element's atoms, and its marks are the means around their 10% and 90% points. Its count includes its share of the bonds, so a formally empty shell has one too.", "Energies are from the valence-band top, and states are counted down to −12 eV, or −17 for Sc 3d and Se 4p. A shell may have gaps between its marks, so its centre is a mean and needn't be a level. Weight in a distant band can pull a mark far out, and the centre too.", "The shares of the highest filled and the lowest empty state are means over any states that are degenerate with them. Those within 0.3 eV can differ, since a flatter band nearby can outweigh that state.", "The rest of the states lies in shells that aren't named, such as most elements' outer s, or in no orbital, as between the atoms. Most metals' empty p shells aren't projected on, so their neighbours' counts and shares take in part of that weight.", "The empty d shell of Sr is projected on for the shares, and not for the counts.", "The d shells of Sr and Sc are wide enough to take in part of the neighbours' states, so their weight in the filled states can be too high.", "These states are calculated without spin–orbit coupling, which would split Se 4p.", "The remaining notes are on the crystal's structure and ground state.", "r²SCAN puts Cu's and Ag's filled d levels too high, so such a compound's gap is typically 0.6 to 1.1 eV too narrow, and can close."], "structure": {"cell": {"a": 17.637, "b": 4.015, "c": 8.555, "beta": 102.65}, "sites": [["Ag", "4i", 0.0267, 0, 0.712], ["Sr", "4i", 0.3663, 0, 0.9274], ["Sc", "4i", 0.3335, 0, 0.415], ["Se", "2a", 0, 0, 0], ["Se", "2d", 0, 0.5, 0.5], ["Se", "4i", 0.1745, 0, 0.3711], ["Se", "4i", 0.1831, 0, 0.8108]], "relaxed_in": "r²SCAN", "starting_structure": "a calculated one from the Open Quantum Materials Database"}, "values": {"filled_shells": {"Ag 4d": {"electrons_per_atom": 9.8, "centre_eV": -3.92, "lower_mark_eV": -4.9, "upper_mark_eV": -2.0}, "Sc 3d": {"electrons_per_atom": 1.6, "centre_eV": null, "lower_mark_eV": null, "upper_mark_eV": -1.5}, "Se 4p": {"electrons_per_atom": 5.0, "centre_eV": -2.91, "lower_mark_eV": -4.8, "upper_mark_eV": -1.2}}, "shares_within_0.3_eV_of_the_valence_band_top_percent": {"Se 4p": 64, "Ag 4d": 24, "Sc 3d": 7, "Sr 4d": 2, "the rest": 3}, "shares_within_0.3_eV_of_the_conduction_band_bottom_percent": {"Sc 3d": 71, "Sr 4d": 18, "Se 4p": 5, "the rest": 6}, "shares_of_the_highest_filled_state_percent": {"Se 4p": 67, "Ag 4d": 24, "Sc 3d": 6, "Sr 4d": 2, "the rest": 1}, "shares_of_the_lowest_empty_state_percent": {"Sc 3d": 66, "Sr 4d": 25, "Se 4p": 2, "the rest": 6}}, "ground_state": {"method": "r²SCAN", "program": "our DFT code", "energy_above_hull_meV_per_atom": 37, "magnetic_order": "none"}, "notes_on_the_results": {"notes": ["Part of Sc 3d lies far down, among the s bands, which pull its lower mark down to −8.6 eV, and can pull its centre too, which comes out at −3.08 eV, so neither is given as a value."]}, "run_times": {"this_property": ["Our DFT code, r²SCAN single point with density of states, 2 runs (12 atoms, 256 k-points, 1,372-point k-mesh for the density of states): 68 to 73 s each on 16 vCPUs (AMD EPYC).", "Of these, the runs added for the analysis of the shells (methods run: r²SCAN) used 19 vCPU-minutes.", "Of these, the runs added for the analysis of the band edges (methods run: r²SCAN) used 18 vCPU-minutes.", "A calculation may also rest on runs that weren't added for it."]}}